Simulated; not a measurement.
{"formula": "Ba3Sr2Cu", "space_group": "C2/m", "property": "Bader charges", "method": {"name": "r²SCAN, with Bader's analysis of the density", "program": "our DFT code", "known_error": "In our tests on over 100 crystals, our DFT code's and VASP's mean charges of an element differed by 0.01 e in the median, and by about 0.3 e at most, in perchlorates, where our DFT code's match a calculation with all the electrons."}, "notes": ["Sites are numbered by element in the order of the structure's list, and are given only where an element's atoms differ by 0.05 e or more.", "A Bader charge is not an oxidation state: in a salt it's usually smaller, and in an alloy it also counts how the atoms share the space.", "Our own script averages the atoms' charges, and gives any maximum of the density on a bond between two like atoms of a non-metal or metalloid to those atoms.", "Electrons between the atoms, as in an electride, count as an atom's unless the density has a maximum there.", "The remaining notes are on the crystal's structure and ground state.", "The crystal's structure is within 0.1 Å of space group Immm.", "r²SCAN can give a metal moments that are too large, or that the real one lacks, and can choose the wrong order."], "caution": "The crystal's structure or ground state is in some doubt; see the notes after the results.", "values": {"mean_charges_e": {"Ba": 0.72, "Sr": -0.31, "Cu": -1.54}, "charges_of_unlike_sites_e": {"Ba1": 0.64, "Ba2": 0.76}, "mean_basin_volumes_Å3": {"Ba": 47.1, "Sr": 71.8, "Cu": 43.1}}, "structure": {"cell": {"a": 23.087, "b": 6.385, "c": 4.536, "beta": 101.1}, "sites": [["Ba", "2a", 0, 0, 0], ["Ba", "4i", 0.3984, 0, 0.3992], ["Sr", "4i", 0.2043, 0, 0.2039], ["Cu", "2b", 0, 0.5, 0]], "relaxed_in": "r²SCAN", "starting_structure": "a calculated one from the Alexandria database"}, "ground_state": {"method": "r²SCAN", "program": "our DFT code", "energy_above_hull_meV_per_atom": 80, "magnetic_order": "ferromagnetic", "kind_of_order_is_decided_in_this_method": false}, "notes_on_the_results": {"notes": ["The remaining notes are on the crystal's structure and ground state.", "The crystal's relaxation began in space group C2/c with 12 atoms in the primitive cell, and ended within 0.03 Å of the higher symmetry of space group C2/m.", "The magnetic order is undecided, since a rougher run with opposed spins, which are slight within the atomic spheres, ended near or below parallel spins and wasn't followed up."]}, "run_times": {"this_property": ["Our DFT code, r²SCAN single point with Bader charges (12 atoms, 162 k-points, spin-polarised): 3.0 min on 16 vCPUs (AMD EPYC)."]}}